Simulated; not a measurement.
{"property": "capture of carriers at a defect's level", "host": "silicon", "formula": "Si", "space_group": "Fd-3m", "defect": "Zn on a site of Si next to an interstitial Cr", "symbol": "Zn_Si–Cr_i", "level": "(+1/0)", "series": ["Capture at the levels of Zn_Si–Cr_i in silicon", "Capture at the (+1/0) level of Zn_Si in silicon, alone and with a neighbouring defect", "Capture at the (+1/0) level of Cr_i in silicon, alone and with a neighbouring defect"], "method": "Every value is calculated by DFT, and not measured, in our plane-wave PAW DFT code. Each is under its method's name: the screened hybrid HSE06; DD-r²SCAN, which is r²SCAN with a share of 1/ε∞ = 0.089 of unscreened exact exchange; the middle-range hybrid HISS; or plain r²SCAN, whose gap is too narrow. The cell has 216 sites, on r²SCAN's lattice, with a shifted 2×2×2 k-mesh and smooth cutoffs centred on 390 eV (HSE06 and HISS) and 480 eV (DD-r²SCAN and r²SCAN). Each charge's start came from a search of many sites, shapes and spins in r²SCAN and HSE06, on an earlier build. HSE06 relaxed those starts. To find two states that a downhill path joins, one charge's structure is then given the other charge and relaxed. Each method relaxed both states at those spins, and followed each along the line through the minima, with closed shells kept unpolarised. Lower electronic states were searched for at both minima's structures, and not at the other points. The points take a looser SCF tolerance than the default, which moved a test's energy by under 0.2 meV. Where the carrier leaves its orbital on the defect, the difference of the two curves is extended as a straight line. Levels have Kumagai and Oba's correction (Phys. Rev. B 89, 195205), and count from that method's own band edges. Cross-sections follow Alkauskas, Yan and Van de Walle (Phys. Rev. B 90, 075202), on each method's anharmonic curves. All take HSE06's electron–phonon coupling with the bands within 26 meV of the edge, uncorrected for the cell's charge, and a point charge's Sommerfeld factor at HSE06's harmonic mean mass. That analysis is by our own code. There is no spin–orbit coupling, dispersion term, vibrational entropy or narrowing of the gap by vibrations.", "lab_check": {"result": "This kind missed most of the marks that were set before it was compared with measurements. Only its levels passed. The figures are HSE06's, mostly for Si, Ge and GaN, and no gate oxide or silicon nitride was checked.", "levels": "Passed in HSE06 and DD-r²SCAN, and missed in the other two. 55 of 57 were found, and missed by 0.13 eV on average (10% of the gap), and by up to 0.67. DD-r²SCAN's missed by 0.13, HISS's by 0.18 and r²SCAN's by 0.28. Differences within a host missed by 0.14 eV, which is 90% of their mean size, though those over 0.2 eV had the right sign in 93% of pairs. The only three in oxides (Ga₂O₃ and ZnO) were all about 0.4 eV too shallow (34 to 71% of their depth). HSE06's gaps of GaN and AlN are 8% too narrow, and the other hybrids' 5 to 16% too wide. Oxides' gaps may be further off.", "relaxation_energies": "Missed. 20 were too large by 0.17 eV on average (53% of the measured mean), as an offset and not a factor, and the other hybrids' were larger still. In GaN about 0.07 eV of that comes from how the measured ones are defined. Changes within a host were good to 28%, and those over 0.1 eV had the right sign in 96% of pairs. Ten phonon energies were 37% too low, largely as they leave out the ions beyond the cell.", "light": "Missed. All 16 energies were too low, by 0.45 eV on average (17%; DD-r²SCAN's missed by 12% and HISS's by 11%) and by up to 1.3 in ZnO, though changes over 0.2 eV within a host all had the right sign. Ten widths in GaN were within 11% on average, but their order was unreliable.", "cross_sections": "Missed badly. 30 of 44 got a value. The 16 that release under three times their relaxation energy were off by a median factor of 10, and by up to 10⁵. The other 14 were off by a median factor of about 6,000, and by up to 10¹⁰ or more, nearly all too low, as were all 7 at attractive centres.", "barriers": "Missed. The cross-sections' own had a value for only 11, which missed by 0.02 eV on average, or as much as their size. Of the 16 classical barriers on the curves, 8 were under 0.1 eV, and the rest were 0.12 to 2.3 eV. So a high barrier or a small cross-section here doesn't show that the real capture is slow."}, "known_error": "A random sample, of 69 levels of 25 defects, was repeated in HSE06 in a cell about twice as large, at one k-point. In gaps over 2 eV the levels moved by 0.3% of the gap on average, the relaxation energies by 1.5% of their mean and the barriers by 5% of theirs. In narrower gaps those were 1.3%, 7% and 27%, the last mostly in a few cases. Cross-sections typically moved under twofold, but at worst by over 10⁵ (in Ge). By the later, fuller set of those repeats, about one in nine distances between the minima, and one in seven Huang–Rhys factors, moved by 10% or more. Searching 26 crossings in all coordinates changed their barriers by about 20% of their mean, and lowered 5 by over 0.1 eV. In a small cell, VASP's HSE06 repeated 172 sums of the two relaxation energies to 0.3% of their mean in the wider gaps, and to 0.5% in the narrower. In one more it ended in another electronic state, and was 55% higher. A barrier that rests on an extended curve is rough. Searching 61 defects again, with three times the random moves, found a lower state at 7 of their 183 stable charges (4%).", "definitions": "Q is the mass-weighted distance along the straight line from the higher charge's minimum (x = 0) to the lower's (x = 1). A charge's relaxation energy is its energy at the other's structure above its own minimum. Its phonon energy is from the cell's curvature along Q about that minimum, and its Huang–Rhys factor counts the phonons in its relaxation. A barrier on the curves is the least classical energy at which the two states meet, with the carrier at its band's edge. Tunnelling or a crossing off the line can make a real activation energy far lower, and a repulsive centre's field adds to it. Marcus's is (released − λ)²/4λ, for the mean relaxation energy λ, where the two are within twofold. A capture is inverted if it releases more than the final charge's relaxation energy. Light's energies are vertical ones, between the level and that band's edge. They're given where they lie in the gap and both charges keep the carrier on the defect, and don't show that it glows. A width is at half height, for a Gaussian. It takes one vibration along the line for all those in the cell, and so is narrower than they would give wherever soft and stiff ones both take part. A cross-section is for direct capture by many phonons alone, into one final structure, and is the coefficient over √(3kT/m), with the density-of-states mass. It leaves out capture through excited or hydrogen-like states, other vibrations, Auger capture and light, so a real one can be far larger. The carrier is taken to be in its band, though many oxides trap holes by themselves. A host's atom between the sites, with an empty site beside it, has sometimes just swung aside by about 1 Å, with its bonds whole. A small v is a vacancy.", "band_gap_eV": {"HSE06": 1.14, "DD-r²SCAN": 1.15, "HISS": 1.42, "r²SCAN": 0.77}, "level_above_valence_band_eV": {"HSE06": 0.41, "DD-r²SCAN": 0.42, "HISS": 0.49, "r²SCAN": 0.29}, "distance_between_the_minima_u½Å": {"HSE06": 1.36, "DD-r²SCAN": 1.26, "HISS": 1.42, "r²SCAN": 1.12}, "longest_move_of_an_atom_Å": {"HSE06": 0.09, "DD-r²SCAN": 0.08, "HISS": 0.09, "r²SCAN": 0.07}, "states": [{"charge": 1, "net_spin_μB": 3, "structure_in_HSE06": "One Zn lies on a 4-fold site of Si, with 4 Si at 2.28 to 2.55 Å and 1 Cr at 2.45 Å. One Cr lies between the sites, with 1 Zn at 2.45 Å and 9 Si at 2.57 to 2.87 Å. Those two atoms are 2.45 Å apart.", "relaxation_energy_eV": {"HSE06": 0.1, "DD-r²SCAN": 0.09, "HISS": 0.12, "r²SCAN": 0.07}, "phonon_energy_meV": {"HSE06": 21, "DD-r²SCAN": 21, "HISS": 22, "r²SCAN": 21}, "Huang_Rhys_factor": {"HSE06": 4.7, "DD-r²SCAN": 4.1, "HISS": 5.4, "r²SCAN": 3.2}}, {"charge": 0, "net_spin_μB": 4, "structure_in_HSE06": "One Zn lies on a 4-fold site of Si, with 4 Si at 2.28 to 2.53 Å and 1 Cr at 2.46 Å. One Cr lies between the sites, with 1 Zn at 2.46 Å and 9 Si at 2.54 to 2.85 Å. Those two atoms are 2.46 Å apart.", "relaxation_energy_eV": {"HSE06": 0.1, "DD-r²SCAN": 0.09, "HISS": 0.12, "r²SCAN": 0.07}, "phonon_energy_meV": {"HSE06": 22, "DD-r²SCAN": 22, "HISS": 23, "r²SCAN": 22}, "Huang_Rhys_factor": {"HSE06": 4.6, "DD-r²SCAN": 4.0, "HISS": 5.2, "r²SCAN": 3.1}}], "electron_capture": {"reaction": "Zn_Si–Cr_i(+1) + e⁻ → Zn_Si–Cr_i(0)", "centre": "attractive", "energy_released_eV": {"HSE06": 0.74, "DD-r²SCAN": 0.73, "HISS": 0.93, "r²SCAN": 0.48}, "barrier_rests_on_an_extended_curve_in": "HSE06, DD-r²SCAN, HISS and r²SCAN", "barrier_on_the_curves_eV": {"HSE06": "1.0 to 1.6, by where the extension begins", "DD-r²SCAN": 1.19, "HISS": 1.41, "r²SCAN": 0.82}, "Marcus's_barrier_eV": {"HSE06": 1.03, "DD-r²SCAN": 1.18, "HISS": 1.37, "r²SCAN": 0.64}, "emitted_light_eV": {"HSE06": 0.64, "DD-r²SCAN": 0.64, "HISS": 0.81, "r²SCAN": 0.42}, "its_width_at_0_K_eV": {"HSE06": 0.09, "DD-r²SCAN": 0.1, "HISS": 0.12, "r²SCAN": 0.08}, "absorbed_light_that_frees_the_carrier_eV": {"HSE06": 0.83, "DD-r²SCAN": 0.82, "HISS": 1.05, "r²SCAN": 0.55}, "doubts_on_the_cross_section": "An attractive centre often captures much faster through its hydrogen-like states.", "direct_multiphonon_cross_section_at_300_K_cm²": {"DD-r²SCAN": "under 1e-24", "HISS": "under 1e-24", "r²SCAN": 3e-22}, "in_HSE06": {"coupling_eV_per_u½Å": 0.0058, "coupling_taken_at": "Zn_Si–Cr_i(0)", "Sommerfeld_factor_at_300_K": 7.4}}, "hole_capture": {"reaction": "Zn_Si–Cr_i(0) + h⁺ → Zn_Si–Cr_i(+1)", "centre": "neutral", "energy_released_eV": {"HSE06": 0.41, "DD-r²SCAN": 0.42, "HISS": 0.49, "r²SCAN": 0.29}, "barrier_rests_on_an_extended_curve_in": "r²SCAN", "barrier_on_the_curves_eV": {"HSE06": 0.29, "DD-r²SCAN": 0.45, "HISS": 0.35, "r²SCAN": 0.23}, "Marcus's_barrier_eV": {"HSE06": 0.24, "DD-r²SCAN": 0.31, "HISS": 0.28, "r²SCAN": 0.18}, "emitted_light_eV": {"HSE06": 0.31, "DD-r²SCAN": 0.33, "HISS": 0.37, "r²SCAN": 0.22}, "its_width_at_0_K_eV": {"HSE06": 0.11, "DD-r²SCAN": 0.1, "HISS": 0.12, "r²SCAN": 0.09}, "absorbed_light_that_frees_the_carrier_eV": {"HSE06": 0.5, "DD-r²SCAN": 0.51, "HISS": 0.61, "r²SCAN": 0.36}, "doubts_on_the_cross_section": "In HSE06 the capture releases over three times its relaxation energy, where one vibration gives far too little, and other routes usually take over. With the coupling at Zn_Si–Cr_i(0) instead, HSE06 gives 8.1e-18 cm².", "direct_multiphonon_cross_section_at_300_K_cm²": {"HSE06": 7.9e-19, "DD-r²SCAN": 6.3e-20, "HISS": 2e-19, "r²SCAN": 4.4e-18}, "its_range_among_the_hybrids_in_decades": 1.1, "in_HSE06": {"coupling_eV_per_u½Å": 0.0039, "coupling_taken_at": "Zn_Si–Cr_i(+1)", "Sommerfeld_factor_at_300_K": 1.0, "coefficient_at_300_K_cm³_per_s": 1.2e-11, "cross_section_cm²": {"150 K": 6.6e-20, "450 K": 3.8e-18}, "its_activation_energy_near_300_K_eV": 0.1}}, "agreement_between_methods": {"the_level_lies": {"in the gap's lower half": "HSE06, DD-r²SCAN, HISS and r²SCAN"}, "the_lower_barrier_on_the_curves_is": {"the hole's": "DD-r²SCAN, HISS and r²SCAN"}, "the_electron's_capture_is": {"inverted": "HSE06, DD-r²SCAN, HISS and r²SCAN"}, "the_hole's_capture_is": {"inverted": "HSE06, DD-r²SCAN, HISS and r²SCAN"}, "range_of_λ_among_the_hybrids_as_percent_of_its_mean": 32}, "atoms_in_HSE06": {"orbital_that_takes_the_carrier": "By Löwdin's projections at x = 0.5 and one k-point, which can make like atoms differ, it has 23% on Cr1 (mostly d), 22% on Si3 (mostly p) and 7% on Si4 (mostly p), and 8% on the half of the atoms that is furthest from the defect.", "bonds_and_near_distances_that_change_most_Å_from_+1_to_0": ["Si3–Zn1 2.548 → 2.430", "Si3–Cr1 2.612 → 2.699", "Si8–Cr1 2.866 → 2.816", "Si10–Cr1 2.866 → 2.816", "Si7–Cr1 2.568 → 2.541", "Si5–Cr1 2.568 → 2.541"], "columns": "atom | place at x = 0, in Å from the defect's middle | move to x = 1, in Å | moments at x = 0 and 1, in μB", "nearest_atoms": ["Cr1 | 0.71 0.71 0.71 | 0.02 0.02 0.04 | 3.33 3.47", "Zn1 | -0.71 -0.71 -0.71 | 0.06 0.05 -0.04 | -0.11 -0.01", "Si1 | -2.02 -2.02 -2.02 | 0.02 0.02 0.03 | -0.02 -0.01", "Si2 | -1.89 0.89 0.89 | 0.01 -0.05 0.00 | -0.07 -0.01", "Si3 | 0.89 0.89 -1.89 | -0.05 -0.04 -0.06 | -0.07 0.06", "Si4 | 0.89 -1.89 0.89 | -0.05 0.01 0.00 | -0.07 -0.01", "Si5 | 2.27 -0.59 2.27 | -0.03 -0.01 0.01 | 0.06 0.08", "Si6 | 2.27 2.27 -0.59 | -0.03 -0.03 -0.04 | 0.06 0.08", "Si7 | -0.59 2.27 2.27 | -0.01 -0.03 0.01 | 0.06 0.08", "Si8 | 3.57 0.82 0.82 | -0.03 0.00 -0.01 | 0.03 0.04", "Si9 | 0.82 0.82 3.57 | 0.00 0.00 0.02 | 0.03 0.05", "Si10 | 0.82 3.57 0.82 | 0.00 -0.03 -0.01 | 0.03 0.04"]}, "curves_in_HSE06": {"columns": "x | Q in u½Å | the cell's energy in eV above its own minimum, of Zn_Si–Cr_i(+1) | of Zn_Si–Cr_i(0). Brackets mark a point that the curve leaves out, as one charge's electrons are changing their state there or before it, and a dash one that wasn't obtained.", "points": ["-5.13 | -6.96 | 2.597 | –", "-3.77 | -5.12 | 1.401 | –", "-2.47 | -3.36 | 0.601 | –", "-1.19 | -1.62 | 0.139 | (0.282)", "0.00 | 0.00 | 0.000 | 0.098", "0.25 | 0.34 | 0.006 | 0.056", "0.50 | 0.68 | 0.025 | 0.025", "0.75 | 1.02 | 0.055 | 0.006", "1.00 | 1.36 | 0.099 | 0.000", "2.18 | 2.96 | 0.475 | 0.150", "3.34 | 4.53 | 1.136 | 0.623", "4.43 | 6.01 | (1.904) | 1.425", "5.52 | 7.49 | – | 2.625"]}, "host_crystal": {"primitive_cell_Å": ["0.0000 2.7221 -2.7221", "-2.7221 -2.7221 0.0000", "0.0000 2.7221 2.7221"], "supercell_matrix": [[-3, -6, -3], [-3, 0, 3], [-3, 0, -3]], "nearest_image_Å": 16.3, "means_over_directions_in_HSE06": {"optical_permittivity": 11.22, "static_permittivity": 11.2}, "masses_of_one_band_and_valley_in_HSE06": {"electron": {"density_of_states": 0.32, "harmonic_mean": 0.26}, "hole": {"density_of_states": 0.57, "harmonic_mean": 0.22}}}, "run_times": ["HSE06 relaxation and search for lower electronic states in our DFT code, 3 runs (217 atoms): 45 to 59 s each on one H100.", "HSE06 in our DFT code: both charges' relaxations, the points of both curves, and the searches for lower electronic states (217 atoms): 684 s on one H100.", "HSE06 relaxation of the perfect supercell, and band edges in the primitive cell, in our DFT code (216 atoms): 16 s on one H200.", "HSE06 electron–phonon couplings with the band edges in our DFT code (217 atoms): 493 s on one H100.", "DD-r²SCAN in our DFT code: both charges' relaxations, the points of both curves, and the searches for lower electronic states (217 atoms): 1,091 s on one H100.", "DD-r²SCAN relaxation of the perfect supercell, and band edges in the primitive cell, in our DFT code (216 atoms): 21 s on one H100.", "HISS in our DFT code: both charges' relaxations, the points of both curves, and the searches for lower electronic states (217 atoms): 844 s on one H100.", "HISS relaxation of the perfect supercell, and band edges in the primitive cell, in our DFT code (216 atoms): 29 s on one H200.", "r²SCAN in our DFT code: both charges' relaxations, the points of both curves, and the searches for lower electronic states (217 atoms): 4,883 s on 32 vCPUs (AMD EPYC 9755).", "r²SCAN relaxation of the perfect supercell, and band edges in the primitive cell, in our DFT code (216 atoms): 62 s on 32 vCPUs (AMD EPYC)."]}